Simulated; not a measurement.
{"formula": "MnAsTe4", "space_group": "P2/m", "property": "band gap", "method": {"name": "HSE06, without phonons or spin–orbit coupling", "program": "dft", "known_error": "In our tests HSE06 left no gap in two magnets that are measured to have one of about 1 eV or more."}, "notes": ["The calculation keeps the crystal's symmetry, so it could miss a gap that needs orbitals or charges to order, or atoms to pair.", "The remaining notes are on the crystal's structure and ground state.", "r²SCAN+rVV10 can give a metal moments that are too large, or that the real one lacks, and can choose the wrong order."], "caution": "The crystal's structure or ground state is in some doubt; see the notes after the results.", "values": {"band_gap_eV": 0.0}, "structure": {"cell": {"a": 6.755, "b": 3.811, "c": 6.9, "beta": 110.78}, "sites": [["Mn", "1a", 0, 0, 0], ["As", "1f", 0, 0.5, 0.5], ["Te", "2m", 0.2608, 0, 0.7808], ["Te", "2n", 0.2481, 0.5, 0.2434]], "relaxed_in": "r²SCAN+rVV10", "starting_structure": "a calculated one from the Alexandria database"}, "ground_state": {"method": "r²SCAN+rVV10", "program": "dft", "energy_above_hull_meV_per_atom": 62, "band_gap_eV": 0.0, "band_gap_with_spin_orbit_eV": 0.0, "magnetic_order": "ferromagnetic", "kind_of_order_is_decided_in_this_method": false}, "notes_on_the_results": {"notes": ["Neither spin has a gap at the Fermi level in HSE06.", "The remaining notes are on the crystal's structure and ground state.", "The magnetic order is undecided, since the lowest states are too close to rank with confidence."]}, "run_times": {"this_property": ["HSE06 single point with band energies, 2 runs (6 atoms, 96 k-points, bands at 7 k-points, spin-polarised): 54 to 59 s each on 16 vCPUs (AMD EPYC).", "PBEsol+U single point, 2 runs (6 atoms, 16 k-points, spin-polarised): 7 s each on 4 vCPUs (AMD EPYC).", "PBEsol+U search for the lowest filling of the orbitals (6 atoms, 16 k-points, spin-polarised, light settings): 6 s on 4 vCPUs (AMD EPYC).", "Together these used 31 vCPU-minutes."]}}